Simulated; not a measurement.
{"formula": "Cs3CrS4", "space_group": "Cm", "property": "altermagnetism and spin splitting", "method": {"name": "r²SCAN+rVV10", "program": "dft", "known_error": "Its classing of a given order agreed with a second analysis for all 137 antiferromagnets in our tests, so it is as sure as the calculated order and structure."}, "notes": ["These values belong to the calculated collinear order, which may well not be the real one, and another order would have others.", "The remaining notes are on the crystal's structure and ground state.", "Without a U, r²SCAN+rVV10 can turn an insulating sulfide or selenide with moments into a metal, as r²SCAN did GaV₄S₈ in our tests, though most such metals had no gap in HSE06 either.", "r²SCAN+rVV10 can give a metal moments that are too large, or that the real one lacks, and can choose the wrong order."], "caution": "The crystal's structure or ground state is in some doubt; see the notes after the results.", "values": {"is_altermagnet": false, "largest_spin_moment_within_a_sphere_μB": 1.03}, "structure": {"cell": {"a": 8.14, "b": 10.346, "c": 6.588, "beta": 111.63}, "sites": [["Cs", "2a", 0, 0, 0], ["Cs", "4b", 0.2124, 0.2117, 0.5745], ["Cr", "2a", 0.5416, 0, 0.1187], ["S", "2a", 0.5627, 0, 0.8077], ["S", "2a", 0.8005, 0, 0.3746], ["S", "4b", 0.392, 0.1647, 0.1357]], "relaxed_in": "r²SCAN+rVV10", "starting_structure": "a calculated one, made by putting other elements into a structure from the Materials Project or the Crystallography Open Database and relaxing it with the learned potential PET-OMat"}, "ground_state": {"method": "r²SCAN+rVV10", "program": "dft", "energy_above_hull_meV_per_atom": 60, "magnetic_order": "antiferromagnetic", "kind_of_order_is_decided_in_this_method": false}, "notes_on_the_results": {"notes": ["In the calculated order, spins are opposed in 1/3 of the Cr–Cr pairs at 6.58 Å and in none at 8.14 Å. The real crystal's pattern can be another.", "It isn't an altermagnet, since a translation takes one spin's atoms to the other's, which makes the two spins' bands the same at every k-point. None of the orders that were searched is one.", "The remaining notes are on the crystal's structure and ground state.", "The crystal's structure is within 0.1 Å of space group R3m.", "The crystal's relaxation began in space group I-43m with 8 atoms in the primitive cell, and didn't keep that symmetry.", "The crystal lies 60 meV per atom above another structure of this formula, one from Alexandria in space group Pnma.", "The magnetic order is undecided, since a start with parallel spins from this structure ends lower.", "Against the structure on which the magnetic orders were first compared, the lowest one's relaxation strains the crystal by up to 14.9% and shifts atoms by up to 0.61 Å.", "Relaxed from the crystal's structure, a start with parallel spins ends as low or lower, so the magnetic order is in doubt."]}}